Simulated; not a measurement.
{"formula": "Na7O2At3", "space_group": "I4/mmm", "property": "spin–orbit splittings at the band edges", "method": {"name": "r²SCAN with spin–orbit coupling", "program": "dft", "known_error": "In our tests on 11 semiconductors with no atom heavier than tellurium, r²SCAN's split-off energies were typically 5% under the measured ones (in Carrier and Wei, arXiv:cond-mat/0403409), while its gaps are usually too narrow, and its spin splittings have had only one test against measurement (Sakano et al., arXiv:1205.3005)."}, "notes": ["The bands, and so the gap, were made self-consistent with spin–orbit coupling, with no atom moved.", "The crystal has an inversion, which with time reversal keeps every level twofold, so no band's spins are split.", "The remaining notes are on the crystal's structure and ground state.", "Nearly all the compounds of At from which the hull is built are copies of like elements' compounds, so a missing competing phase is likelier than usual.", "Spin–orbit coupling, left out unless a result names it, is strong in At. In our r²SCAN tests it raised four astatides' formation energies by 0.2 eV per At atom, lowered KAtF₄'s by as much, and narrowed the astatides' gaps by up to 0.9 eV.", "The gap in r²SCAN is typically 20 to 30% too narrow, by our tests.", "With spin–orbit coupling a gap in r²SCAN is usually too narrow, so it needn't be nearer the real one than the gap without."], "caution": "Some of these results are doubtful; see the notes after them.", "structure": {"cell": {"a": 4.719, "c": 25.92}, "sites": [["Na", "2a", 0, 0, 0], ["Na", "4e", 0, 0, 0.178], ["Na", "8g", 0, 0.5, 0.0921], ["O", "4e", 0, 0, 0.0907], ["At", "2b", 0, 0, 0.5], ["At", "4e", 0, 0, 0.3111]], "relaxed_in": "r²SCAN", "starting_structure": "a guess, made by putting other elements into another crystal's structure, with its cell estimated from like compounds, by learned potentials and a fit to DFT's volumes"}, "values": {"r²SCAN_gap_without_the_coupling_eV": 2.25, "r²SCAN_gap_with_the_coupling_eV": 2.1, "valence_top_at": "Γ", "conduction_bottom_at": "Γ", "valence_spin_splitting_meV": 0, "valence_spin_splitting_coefficient_α_eV_Å": 0, "conduction_spin_splitting_meV": 0, "conduction_spin_splitting_coefficient_α_eV_Å": 0}, "ground_state": {"method": "r²SCAN", "program": "dft", "energy_above_hull_meV_per_atom": 4, "magnetic_order": "none"}, "notes_on_the_results": {"notes": ["Without the coupling, the valence edge at Γ has three levels within 67 meV. With it, the second pair of levels there lies 19 meV lower than the first, and the third 279 meV lower. The closest fit to one threefold level has a split-off energy of 263 meV. That doesn't count as a value, since without the coupling another level lies only 101 meV beyond them, and may be among those pairs.", "Without the coupling, the conduction edge isn't a threefold level that lies clear of the other bands, so it gets no split-off energy."]}, "run_times": {"this_property": ["r²SCAN+SOC single point with band energies (12 atoms, 49 k-points, with a search for the band edges over many further k-points): 59 s on 16 vCPUs (AMD EPYC)."]}}